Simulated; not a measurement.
{"formula": "AsSe6IF6", "space_group": "P2/c", "property": "relaxed structure and formation energy", "method": {"name": "r²SCAN+rVV10", "program": "dft", "known_error": "On crystals of molecules or chains in our tests, it missed measured formation enthalpies by 0.07 eV per atom and volumes by 3% on average; but in 131 F-rich crystals, r²SCAN+rVV10, mostly without a U, made every volume smaller than the measured one, by 6% on average. Its competing phases and elements may have used any of our builds. Put on one zero, their energies agreed within 0.13 meV per atom in nine of ten, but about one magnetic run in fifty ended in another state."}, "notes": ["The values with spin–orbit coupling rest on a further run, with no atom moved. All the others leave it out.", "The hull is built from a list of measured and predicted phases of these elements, in the same method. Most of those were relaxed by a learned potential and then loosely by DFT, which in a few left the potential's cell as it was.", "A label such as Se1 counts that element's sites, in the structure's order.", "Our list of phases has no other structure of this formula, so none was compared.", "The gap of a halide in r²SCAN+rVV10 is typically 25 to 35% too narrow, by our tests."], "structure": {"cell": {"a": 8.993, "b": 6.889, "c": 11.543, "beta": 120.6}, "sites": [["As", "2a", 0, 0, 0], ["Se", "4g", 0.2277, 0.4255, 0.3794], ["Se", "4g", 0.3247, 0.2491, 0.8862], ["Se", "4g", 0.442, 0.236, 0.3843], ["I", "2f", 0.5, 0.7304, 0.25], ["F", "4g", 0.0597, 0.2185, 0.5884], ["F", "4g", 0.0641, 0.0869, 0.3909], ["F", "4g", 0.2068, 0.094, 0.1049]], "relaxed_in": "r²SCAN+rVV10", "before_relaxation": {"source": "a measured one from the Crystallography Open Database", "space_group": "P2/c", "cell": {"a": 9.085, "b": 6.948, "c": 11.648, "beta": 120.87}, "sites": [["As", "2a", 0, 0, 0], ["Se", "4g", 0.2329, 0.4262, 0.3808], ["Se", "4g", 0.3293, 0.2558, 0.8865], ["Se", "4g", 0.4448, 0.2387, 0.3874], ["I", "2f", 0.5, 0.7225, 0.25], ["F", "4g", 0.0452, 0.2142, 0.585], ["F", "4g", 0.071, 0.09, 0.404], ["F", "4g", 0.198, 0.081, 0.103]]}}, "values": {"formation_energy_eV_per_atom": -1.204, "energy_above_hull_meV_per_atom": 0, "cohesive_energy_eV_per_atom": 3.06, "band_gap_eV": 1.72, "gap_is_direct": false, "least_direct_gap_eV": 1.78, "density_g_per_cm3": 4.26, "volume_Å3_per_atom": 21.98, "magnetic_order": "none", "formation_energy_with_spin_orbit_eV_per_atom": -1.205, "band_gap_with_spin_orbit_eV": 1.71, "least_direct_gap_with_spin_orbit_eV": 1.77, "dimensions_of_bonding": 1, "is_polar": false, "nearest_neighbours_Å": {"As–F": 1.74, "Se–Se": 2.3, "Se–I": 2.74}, "neighbours": {"As": "6 F (4 at 1.74 and 2 at 1.75 Å) [AsF₆ octahedron]", "Se1 and Se3": "2 Se at 2.30 to 2.40 Å (104 to 105° apart)", "Se2": "2 Se at 2.39 and 2.40 Å (100° apart) and 1 I at 2.74 Å", "I": "2 Se at 2.74 Å (174° apart)", "F1, F2 and F3": "1 As at 1.74 to 1.75 Å"}, "lowest_mixture_of_other_formulas": [{"formula": "Se", "share_of_atoms": 0.381}, {"formula": "(SeF3)(AsF6)", "space_group": "P2_1/c", "share_of_atoms": 0.262, "formation_energy_eV_per_atom": -2.112, "structure_is_by_analogy": true}, {"formula": "(SeI3)(AsF6)", "space_group": "P2_1/c", "share_of_atoms": 0.262, "formation_energy_eV_per_atom": -1.498, "structure_is_from": "the Materials Project"}, {"formula": "AsF3", "space_group": "Pna2_1", "share_of_atoms": 0.095, "formation_energy_eV_per_atom": -2.296, "structure_is_from": "the Materials Project"}], "energy_above_that_mixture_meV_per_atom": -40}, "measured": ["Measured at an unlisted temperature: a = 9.085 Å, b = 6.948 Å, c = 11.648 Å and β = 120.87° (Nandana et al., Inorganic Chemistry 28, 3320, 1989; COD 4344495). The relaxed volume is 2.5% smaller. In the measured cell, the relaxed fractional coordinates put every atom within 0.14 Å of its measured place. One As atom's 6 nearest F in the measured crystal lie at a mean of 1.69 Å, and in the relaxed one the same atoms lie at a mean of 1.74 Å. Either the calculation or the measurement may be at fault, since published coordinates are often much less sure than the cell.", "Measured: volume 22.54 Å³/atom (diffraction)."], "notes_on_the_results": {"notes": ["DFT reaches this structure both by itself and after a learned potential has taken the relaxation's first steps. No distortion of lower symmetry was looked for, except any that an order of spins or orbitals brings, so the crystal may be unstable against one.", "The strongest bonds, judged by their lengths, form chains and separate AsF₆ groups, and the shortest contact between those is Se–F at 2.80 Å.", "The formation energy is relative to grey As, trigonal Se, solid I₂ and F₂ molecules.", "No moments survive from a start with parallel spins.", "The band gap is indirect, from a point near k = (0.33, 0, −0.33) to a point near k = (0.36, 0.49, 0). The least direct gap lies at the zone-boundary point k = (0.5, 0.5, 0). Here k is in the reciprocal axes of the conventional cell."]}, "run_times": {"relaxation_and_ground_state": ["r²SCAN+rVV10 single point, 2 runs (28 atoms, 18 k-points, spin-polarised): 14 to 15 s each on 16 vCPUs (AMD EPYC).", "r²SCAN+rVV10 single point (28 atoms, 12 k-points): 18 s on 4 vCPUs (AMD EPYC).", "r²SCAN+rVV10 relaxation, 4 runs (28 atoms): from 17 s (12 k-points, 6 steps) to 26 s (18 k-points, 10 steps) on 16 vCPUs (AMD EPYC), summing to 86 s.", "r²SCAN+rVV10 single point with band energies, 3 runs (28 atoms, 18 k-points): from 19 s (bands at 15 k-points) to 29 s (bands at 70 k-points) on 16 vCPUs (AMD EPYC), summing to 69 s.", "r²SCAN+rVV10+SOC single point with band energies (28 atoms, 12 k-points, bands at 15 k-points): 38 s on 16 vCPUs (AMD EPYC).", "Together these used 60 vCPU-minutes."]}}